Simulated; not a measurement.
{"formula": "Sr3Zn3Al2", "space_group": "Cmcm", "property": "orbital make-up of the electronic states", "method": {"name": "r²SCAN, with Löwdin's projections of the states", "program": "our DFT code", "known_error": "In our tests on 61 crystals, our DFT code and VASP agreed within 0.05 eV on a centre and 1 point on a share nine times in ten, but another choice of orbitals often changes a share by 10 to 60% of itself, and typically moves a centre by 0.1 eV, or by 0.3 for an early metal's d and 0.7 for a metal's p."}, "notes": ["Our DFT code projects the states on free atoms' orbitals, made orthogonal by Löwdin's method, and our own script averages over energy, so counts and shares are approximate.", "A shell's centre is the mean energy of the middle 80% of its filled states, over all its element's atoms, and its marks are the means around their 10% and 90% points. Its count includes its share of the bonds, so a formally empty shell has one too.", "In our tests against measurement (in arXiv:1505.05245 and arXiv:2007.11150), r²SCAN put the d states of Zn and Cd 1.6 to 3.2 eV too high.", "Energies are from the Fermi level, and states are counted down to −17 eV. A shell may have gaps between its marks, so its centre is a mean and needn't be a level. Weight in a distant band can pull a mark far out, and the centre too.", "Densities of states are of both spins, and are converged to about 5%, except beside narrow peaks and in dips. Those at the Fermi level are averaged over about 0.1 eV, so beside a steep edge they take in its tail.", "The rest of the states lies in shells that aren't named, such as most elements' outer s, or in no orbital, as between the atoms. Most metals' empty p shells aren't projected on, so their neighbours' counts and shares take in part of that weight.", "The empty d shell of Sr is projected on for the shares, and not for the counts.", "The d shell of Sr is wide enough to take in part of the neighbours' states, so its weight at the Fermi level can be too high."], "values": {"filled_shells": {"Zn 3d": {"electrons_per_atom": 10.0, "centre_eV": -7.25, "lower_mark_eV": -7.4, "upper_mark_eV": -7.1}, "Al 3p": {"electrons_per_atom": 3.4, "centre_eV": -1.77, "lower_mark_eV": -4.9, "upper_mark_eV": -0.3}}, "states_at_the_fermi_level_per_eV_per_atom": 0.49, "mean_states_per_eV_per_atom_in_ranges_from_the_fermi_level": {"−1.5 to 0 eV": 0.55, "−0.3 to 0 eV": 0.57, "0 to 0.3 eV": 0.54, "0 to 1.5 eV": 0.5}, "shares_at_the_fermi_level_percent": {"Sr 4d": 46, "Al 3p": 30, "Zn 3d": 1, "the rest": 23}, "states_at_the_fermi_level_per_eV_per_atom_of_its_element": {"Sr 4d": 0.6, "Zn 3d": 0.008, "Al 3p": 0.58}}, "structure": {"cell": {"a": 4.716, "b": 11.301, "c": 15.605}, "sites": [["Sr", "4c", 0, 0.1002, 0.25], ["Sr", "8f", 0, 0.4029, 0.1031], ["Zn", "4c", 0, 0.7952, 0.25], ["Zn", "8f", 0, 0.1185, 0.0378], ["Al", "8f", 0, 0.3001, 0.5976]], "relaxed_in": "r²SCAN", "starting_structure": "a calculated one from the Alexandria database"}, "ground_state": {"method": "r²SCAN", "program": "our DFT code", "energy_above_hull_meV_per_atom": 19, "magnetic_order": "none"}, "notes_on_the_results": {"notes": ["Within 1.5 eV of the Fermi level the density of states, per eV and atom and averaged over about 0.1 eV, is highest (0.70) at −0.80 eV. It stays above half of that from −1.83 to +0.68 eV, which reaches beyond those 1.5 eV. Within 1.5 eV of the Fermi level it is lowest (0.33) at +0.75 eV."]}, "run_times": {"this_property": ["Our DFT code, r²SCAN single point with density of states, 2 runs (16 atoms, 192 k-points, 1,125-point k-mesh for the density of states): 60 to 68 s each on 16 vCPUs (AMD EPYC).", "Of these, the runs added for the analysis of the shells (methods run: r²SCAN) used 16 vCPU-minutes.", "Of these, the runs added for the analysis of the Fermi level (methods run: r²SCAN) used 18 vCPU-minutes.", "A calculation may also rest on runs that weren't added for it."]}}